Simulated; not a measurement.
{"material": "amorphous Sn₅₈Al₂₁In₂₁ oxide", "family": "amorphous oxide semiconductors", "design": {"base": "Sn", "second": "In", "second_percent": 21, "third": "Al", "third_percent": 21, "fourth": null, "fourth_percent": 0}, "nominal_atomic_percent": {"Al": 7.53, "In": 7.53, "O": 64.16, "Sn": 20.79}, "method": "One cell of this glass, which learned potentials quenched from the melt and DFT then relaxed. One cell's values scatter about the glass's. Springs kept the hot anions from pairing. So fast a quench leaves more disorder than a real glass has, and the composition may really crystallise or unmix. VASP then calculated the cells in r²SCAN+rVV10 at one k-point, without spin. A cell counts as relaxed if no force is over 0.15 eV/Å. A learned potential proposes how the ions follow a strain or a field, and directions in which it slides are pinned. That can leave one cell's modulus a fifth too high. The moduli are Voigt's averages, an upper bound. Neighbours are counted within 1.32 times the cation's usual distance to its three nearest anions, and their means are over the cations. The mean bond length averages each kind of bond's median. The formation energy is from the elements' crystals and molecules, whose runs had their own cutoff and k-meshes, with no correction. The electrons' responses are plain r²SCAN's. The spectrum is of independent electrons on a finer mesh, with the empty bands raised by HSE06's shift. Tauc's line is fitted where α is 30,000 to 200,000 per cm, and no gap is given where it ends well below the cells' lowest transitions. The index is at 633 nm, from ε∞ in a finite field, with that spectrum's dispersion.", "check_against_measurements": {"summary": "Against measurements on dense films and bulk glasses of oxides and oxynitrides, this method's mean error, and its root-mean-square error in a change, were: density 1% low and 5% (45 cases); Young's modulus 18% low and 21% (29 cases); index 1% high and 3% (34 cases); dielectric constant κ 3% low and 37% (76 cases); Tauc gap 13% low and 23% (31 cases, and 1 with no value). Over amorphous materials of all sorts, they were 1% high and 2% for 50 bond lengths, and 1% high and 13% for 53 coordination numbers. No formation energy or thermal conductivity was compared.", "properties": {"density": {"bar": "met", "least_change_taken_as_resolved": "12%"}, "Young's modulus": {"bar": "missed, with an error in a change of 21% (23% among films), against a bar of 11% and 64% for predicting no change", "least_change_taken_as_resolved": "26%"}, "refractive index": {"bar": "missed, with an error in a change of 4.1% among films, against a bar of 3.5% and 19% for predicting no change", "least_change_taken_as_resolved": "7%"}, "dielectric constant κ": {"bar": "missed, with an error in a change of 37% (45% among films), against a bar of 15% and 90% for predicting no change", "least_change_taken_as_resolved": "57%"}, "mean bond length": {"bar": "missed, with an error in a change of 2.7% among films, against a bar of 2% and 22% for predicting no change", "least_change_taken_as_resolved": "4%"}, "mean coordination number": {"bar": "missed, with an error in a change of 13% (15% among films), against a bar of 10% and 69% for predicting no change", "least_change_taken_as_resolved": "17%"}}}, "atoms_in_the_cell": {"Al": 8, "In": 8, "O": 66, "Sn": 21}, "density_g_per_cm3": 5.757, "youngs_modulus_gpa": 97.987, "mean_coordination": 5.432, "mean_bond_length_angstrom": 2.043, "formation_energy_ev_per_atom": -1.997, "bulk_modulus_gpa": 97.999, "shear_modulus_gpa": 36.744, "failures": [], "structure_from_the_learned_potential": {"cubic_cell_side_angstrom": 11.049, "positions_angstrom": {"Al": [[6.222, 6.948, 10.095], [9.078, 7.451, 5.391], [0.635, 6.966, 9.319], [9.97, 10.918, 9.554], [9.142, 0.25, 4.294], [8.973, 8.024, 8.318], [9.563, 4.119, 1.232], [2.885, 0.078, 2.349]], "In": [[6.433, 5.119, 7.123], [8.662, 4.641, 4.61], [10.774, 1.856, 6.633], [1.57, 3.254, 3.664], [2.004, 0.574, 9.404], [6.919, 1.516, 6.282], [8.16, 0.654, 0.783], [4.19, 2.505, 1.022]], "O": [[11.02, 10.886, 5.832], [8.076, 5.219, 0.367], [6.144, 9.42, 2.39], [2.331, 6.912, 1.217], [4.982, 3.277, 7.301], [9.78, 8.321, 6.694], [5.776, 3.058, 10.39], [1.795, 5.688, 9.655], [3.412, 9.492, 1.555], [3.776, 1.22, 10.502], [7.288, 8.808, 7.824], [1.309, 10.678, 1.551], [10.926, 3.2, 2.142], [1.135, 1.97, 10.708], [4.605, 0.605, 2.227], [6.314, 0.239, 0.029], [4.593, 10.037, 9.597], [5.414, 3.726, 2.127], [7.003, 3.675, 5.682], [6.354, 8.646, 10.673], [5.438, 6.135, 0.553], [10.223, 6.48, 8.495], [10.017, 6.456, 4.313], [9.124, 9.144, 1.192], [8.288, 3.652, 8.215], [7.553, 7.974, 4.654], [10.144, 0.374, 0.21], [1.537, 7.888, 8.124], [6.466, 5.43, 9.163], [3.68, 3.524, 4.656], [8.362, 4.169, 2.667], [6.335, 5.483, 3.898], [8.893, 1.345, 5.651], [4.282, 7.167, 9.598], [2.845, 2.179, 8.255], [10.334, 4.299, 10.623], [10.629, 0.656, 3.302], [8.291, 0.157, 9.469], [10.276, 5.882, 1.586], [4.714, 9.339, 4.563], [7.915, 0.125, 2.939], [1.782, 5.245, 3.673], [6.146, 1.765, 4.294], [8.2, 7.34, 9.805], [10.18, 9.281, 8.897], [8.461, 2.691, 0.449], [7.8, 7.097, 1.981], [2.247, 10.358, 7.61], [1.468, 2.343, 5.536], [2.039, 9.596, 10.133], [9.551, 9.47, 4.177], [1.503, 8.831, 5.495], [8.483, 5.99, 6.432], [4.171, 0.747, 5.849], [2.32, 1.875, 2.226], [10.132, 3.823, 5.829], [4.411, 9.076, 7.085], [6.88, 10.487, 5.455], [2.971, 4.007, 0.078], [0.342, 3.583, 8.122], [0.711, 8.391, 2.702], [6.082, 0.848, 8.086], [2.369, 10.776, 3.987], [0.106, 7.719, 10.841], [0.029, 0.644, 8.43], [5.495, 6.741, 6.443]], "Sn": [[8.034, 8.899, 2.838], [1.577, 8.763, 0.854], [0.522, 9.97, 4.029], [5.114, 9.853, 0.67], [0.392, 9.432, 7.2], [5.793, 10.929, 3.76], [6.1, 8.551, 6.005], [9.227, 7.254, 0.469], [5.573, 3.661, 4.145], [3.456, 5.926, 10.987], [3.308, 2.455, 6.304], [9.842, 4.768, 7.564], [3.211, 10.036, 5.726], [4.789, 2.098, 8.983], [0.321, 1.38, 1.438], [6.616, 10.211, 9.187], [6.758, 5.368, 1.952], [7.587, 3.849, 10.054], [1.068, 3.822, 10.011], [0.483, 6.434, 2.984], [3.312, 8.743, 8.712]]}}, "structure_relaxed_by_dft": {"cubic_cell_side_angstrom": 11.054, "positions_angstrom": {"Al": [[6.27, 6.957, 10.091], [9.034, 7.432, 5.421], [0.651, 6.929, 9.311], [9.976, 10.934, 9.543], [9.166, 0.239, 4.302], [8.977, 8.044, 8.329], [9.614, 4.104, 1.205], [2.904, 0.067, 2.366]], "In": [[6.355, 5.157, 7.111], [8.6, 4.62, 4.609], [10.733, 1.862, 6.631], [1.553, 3.23, 3.651], [2.002, 0.563, 9.408], [6.908, 1.503, 6.289], [8.178, 0.642, 0.782], [4.207, 2.472, 1.019]], "O": [[10.98, 10.886, 5.825], [8.134, 5.193, 0.343], [6.177, 9.396, 2.384], [2.415, 6.91, 1.154], [4.878, 3.416, 7.373], [9.768, 8.318, 6.693], [5.789, 3.064, 10.395], [1.836, 5.661, 9.607], [3.425, 9.493, 1.571], [3.791, 1.196, 10.488], [7.279, 8.814, 7.836], [1.305, 10.64, 1.604], [10.943, 3.174, 2.138], [1.152, 1.945, 10.726], [4.627, 0.584, 2.208], [6.324, 0.232, 0.045], [4.594, 10.034, 9.592], [5.423, 3.705, 2.133], [6.935, 3.659, 5.716], [6.365, 8.649, 10.682], [5.484, 6.108, 0.524], [10.223, 6.482, 8.489], [9.958, 6.459, 4.315], [9.169, 9.117, 1.207], [8.328, 3.578, 8.22], [7.535, 7.989, 4.663], [10.16, 0.348, 0.202], [1.536, 7.887, 8.125], [6.531, 5.444, 9.143], [3.642, 3.558, 4.675], [8.392, 4.15, 2.645], [6.377, 5.452, 3.891], [8.871, 1.365, 5.624], [4.326, 7.165, 9.564], [2.75, 2.315, 8.349], [10.43, 4.298, 10.622], [10.644, 0.658, 3.302], [8.291, 0.135, 9.474], [10.309, 5.87, 1.59], [4.704, 9.45, 4.57], [7.92, 0.14, 2.949], [1.749, 5.231, 3.71], [6.045, 1.749, 4.333], [8.218, 7.368, 9.821], [10.195, 9.298, 8.887], [8.506, 2.672, 0.423], [7.816, 7.067, 1.964], [2.215, 10.374, 7.635], [1.425, 2.355, 5.543], [2.061, 9.585, 10.154], [9.567, 9.465, 4.151], [1.523, 8.869, 5.498], [8.436, 5.987, 6.454], [4.093, 0.85, 6.077], [2.343, 1.859, 2.219], [10.096, 3.837, 5.811], [4.397, 9.119, 7.081], [6.893, 10.5, 5.474], [3.029, 3.978, 0.032], [0.334, 3.6, 8.073], [0.756, 8.36, 2.723], [6.089, 0.911, 8.123], [2.37, 10.841, 4.017], [0.131, 7.697, 10.832], [0.014, 0.686, 8.433], [5.455, 6.783, 6.396]], "Sn": [[8.06, 8.855, 2.836], [1.605, 8.733, 0.86], [0.537, 9.975, 4.015], [5.124, 9.844, 0.671], [0.384, 9.429, 7.188], [5.865, 10.932, 3.716], [6.082, 8.594, 6.006], [9.266, 7.231, 0.461], [5.532, 3.66, 4.152], [3.504, 5.899, 10.933], [3.221, 2.582, 6.376], [9.819, 4.77, 7.56], [3.21, 10.139, 5.759], [4.753, 2.146, 8.987], [0.334, 1.352, 1.434], [6.6, 10.233, 9.188], [6.789, 5.331, 1.932], [7.606, 3.825, 10.04], [1.129, 3.769, 9.939], [0.442, 6.423, 3.042], [3.313, 8.739, 8.71]]}}, "run_times": ["melt and quench on the learned potential PET-MAD-S 1.6 (with VASP's single points, to correct its pressure), 6 runs (98 to 103 atoms): 2,133 to 4,025 s each on 16 vCPUs (AMD EPYC, Intel Xeon).", "r²SCAN+rVV10 relaxation in VASP, 6 runs (98 to 103 atoms): 447 to 2,060 s each on 16 vCPUs (AMD EPYC, Intel Xeon).", "r²SCAN response to a field in VASP, 4 runs (98 to 103 atoms): 1,270 to 2,429 s each on 16 vCPUs (AMD EPYC, Intel Xeon).", "r²SCAN+rVV10 force constants in VASP, 4 runs (98 to 103 atoms): 804 to 1,876 s each on 16 vCPUs (AMD EPYC, Intel Xeon).", "r²SCAN+rVV10 elastic constants in VASP, 6 runs (98 to 103 atoms): 1,126 to 2,425 s each on 16 vCPUs (AMD EPYC).", "HSE06 levels in VASP, 4 runs (98 to 103 atoms): 173 to 256 s each on 16 vCPUs (AMD EPYC, Intel Xeon).", "r²SCAN optical spectrum in VASP, 4 runs (98 to 103 atoms): 784 to 3,223 s each on 16 vCPUs (AMD EPYC)."]}